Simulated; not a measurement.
{"formula": "La2BiSb", "space_group": "R-3m", "property": "phonon-limited electrical resistivity", "method": {"name": "An attempt at harmonic phonons and their coupling to the electrons by linear response in PBEsol, with spin–orbit coupling, and then at the Boltzmann equation, whose result our own script scales to the converged plasma energy", "program": "dft"}, "notes": ["Bi and Sb are ordered here on sites with like surroundings, over which a real sample may mix them at random. The resistivity is the ordered model's. Scattering by disorder is left out, and can far outweigh the phonons', so the disordered alloy's may be many times higher.", "The second relaxation and the linear response have no dispersion forces.", "The second relaxation has no spin–orbit coupling.", "It's in PBEsol since we don't run r²SCAN's linear response with spin–orbit coupling."], "caution": "Some of these results are doubtful; see the notes after them.", "structure": {"cell": {"a": 4.651, "c": 22.792}, "sites": [["La", "6c", 0, 0, 0.2486], ["Bi", "3a", 0, 0, 0], ["Sb", "3b", 0, 0, 0.5]], "relaxed_in": "r²SCAN+rVV10", "starting_structure": "a calculated one from the Alexandria database"}, "values": {"resistivity_300K_microohm_cm": null}, "ground_state": {"method": "r²SCAN+rVV10", "program": "dft", "energy_above_hull_meV_per_atom": 0, "magnetic_order": "none"}, "notes_on_the_results": {"notes": ["No value is given. The run for the linear response has 2.8 times as many states at the Fermi level as the ground state's, so its coupling could be that of another state. Relaxed again, its volume is 3.4% smaller.", "The run's numbers follow all the same. They may be far off.", "The DFT code relaxed the crystal again in PBEsol, where its volume is 3.4% smaller. Linear response gave its harmonic phonons and their coupling to the electrons, with spin–orbit coupling, on a mesh that stands for a supercell 13 Å wide. The electrons' smearing of 0.4 eV, with which the phonons were calculated, can hide a weak charge-density wave. For the sums over the Fermi surface, the phonons and their coupling were interpolated onto a much denser mesh.", "By the Boltzmann equation, phonons give a perfect crystal 51.9 μΩ cm at 300 K, as the inverse of its mean conductivity. It is 51.9 in the plane of a and b, and 51.9 along c.", "Carriers, in PBEsol: a plasma energy of 1.67 eV, 0.22 states per eV per atom at the Fermi level, and a root mean square speed of 0.41 × 10⁶ m/s. The plasma energy is a root mean square over directions. It is 1.67 in the plane of a and b, and 1.67 along c.", "Scattering: λ = 0.12, and λ_tr = 0.12 with each collision counted by how much it turns the current. Half of λ_tr comes from phonons under 15.3 meV. The lifetime, by Drude's formula, is 34.0 fs.", "In μΩ cm, the resistivity is 1207 λ_tr over the square of the plasma energy in eV, times 0.98 for how fully 300 K excites the phonons, and times 0.98 for the rest: the current favours the states that scatter least, and the bands change within kT of the Fermi level. With only the temperature and the phonons' excitation changed, as in Ziman's formula, it rises by 0.348% per K at 300 K, and falls to 10.1 μΩ cm at 77 K, where that formula errs high. Half of the resistivity at 77 K comes from phonons under 13.2 meV.", "The mean free path, weighted by the current, is 17.0 nm. A square wire 8 nm wide along c, the best of three directions at right angles, would have 145 μΩ cm, if its walls scatter every electron diffusely. Wires in other directions may differ: in our two tests on cubic metals, they gave up to 7% more in NiAl, and about twice as much in ReO₃.", "By Drude's formula, the resistivity is scaled from the plasma energy on the Fermi surface's mesh to the converged one. The mean free path isn't scaled, and its change with the mesh isn't given. With an eighth of the points on the mesh for the Fermi surface, the resistivity comes out 4% higher, and changes by up to 4% along single directions, and the wire's differs by 1%. The full mesh's density of states is within 3% of the converged one. The phonons' own mesh wasn't refined. At q = (0, 0, 1.5) and q = (0.5, 0, 0.5) in the reciprocal axes of the cell that is given, where a distortion would double the primitive cell, the phonons are merely interpolated, so an instability there could be missed.", "The remaining notes are on the crystal's structure and ground state.", "Spin–orbit coupling takes the ground state's density of states at the Fermi level from 0.08 to 0.14 per eV per atom."], "on_the_method": {"known_error": "In our tests on 16 heavy metals it gave 0.6 to 1.3 times the measured resistivities, and typically 0.85 times. Those runs had passed the checks that this one failed."}}, "run_times": {"this_property": ["PBEsol single point (4 atoms, 64 k-points): 5 s on 4 vCPUs (Intel Xeon).", "PBEsol relaxation (4 atoms, 256 k-points, 5 steps): 12 s on 4 vCPUs (Intel Xeon).", "PBEsol relaxation (4 atoms, 1,728 k-points, 3 steps): 24 s on 16 vCPUs (Intel Xeon).", "PBEsol+SOC DFPT electron–phonon coupling with its ground state, Boltzmann resistivity and Eliashberg equations (4 atoms, 432 k-points, 16-point q-mesh, 8,192-point fine k- and q-mesh): 40 min on 60 vCPUs (Intel Xeon).", "Together these used 40 vCPU-hours."]}}